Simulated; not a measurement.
{"formula": "SrPb2MnCl8", "space_group": "P2/m", "property": "effective masses", "method": {"name": "r²SCAN+U+rVV10 without spin–orbit coupling or phonons, as the bare bands' conductivity masses, averaged over each edge's carriers at 300 K", "program": "The DFT code and BoltzTraP2 26.3.1", "known_error": "We have no test on magnets, whose masses depend strongly on the functional and the U."}, "notes": ["A carrier's mass is the harmonic mean over directions.", "The distance to the next band is the least at one k-point, among the states within 0.1 eV of the edge.", "Spin–orbit coupling on its heavy atoms can change the masses markedly.", "The moments are held in their order, which a real crystal may have lost at 300 K. Another order, even of nearly the same energy, can halve or double a heavy mass.", "These masses can depend strongly on the U, and with the same U two codes differed by a quarter in one of our tests. Real carriers in such a crystal may hop as small polarons, which are left out.", "The remaining notes are on the crystal's structure and ground state.", "In our tests on five chlorides and bromides, the gap in r²SCAN with a U was up to 1.5 eV too narrow.", "With spin–orbit coupling a gap in r²SCAN+U+rVV10 is usually too narrow, so it needn't be nearer the real one than the gap without.", "r²SCAN+U+rVV10 can choose the wrong magnetic order, or give one to a crystal that really has none."], "structure": {"cell": {"a": 6.33, "b": 8.414, "c": 6.538, "beta": 90.2}, "sites": [["Sr", "1a", 0, 0, 0], ["Pb", "2l", 0.5, 0.264, 0.5], ["Mn", "1b", 0, 0.5, 0], ["Cl", "2m", 0.2524, 0, 0.639], ["Cl", "2n", 0.223, 0.5, 0.6757], ["Cl", "4o", 0.2338, 0.2764, 0.1404]], "relaxed_in": "r²SCAN+U+rVV10 (U = 1.7 eV on Mn)", "starting_structure": "a calculated one from the Alexandria database"}, "values": {"electron_mass_mₑ": 0.93, "electron_masses_by_direction_mₑ": {"along b": 0.53, "at 10° from c": 0.95, "at 10° from the normal to the bc plane": 3.6}, "electron_density_of_states_mass_mₑ": 1.6, "effective_density_of_conduction_states_at_300_K_per_cm3": 5.1e+19, "distance_to_the_next_conduction_band_of_its_spin_eV": 0.06, "hole_mass_mₑ": 2.2, "hole_masses_by_direction_mₑ": {"at 11° from the normal to the ab plane": 1.4, "at 11° from a": 2.6, "along b": 4.1}, "hole_density_of_states_mass_mₑ": 3.8, "effective_density_of_valence_states_at_300_K_per_cm3": 1.8e+20, "distance_to_the_next_valence_band_of_its_spin_eV": 0.06}, "ground_state": {"method": "r²SCAN+U+rVV10", "program": "dft", "energy_above_hull_meV_per_atom": 73, "magnetic_order": "antiferromagnetic"}, "notes_on_the_results": {"notes": ["The magnetic cell is twice as large as the crystal's primitive cell. That folds the bands, so the next band can be the same one, brought from another wavevector."]}, "run_times": {"this_property": ["r²SCAN+U+rVV10 single point with band energies, 6 runs (24 atoms, 54 k-points, spin-polarised): from 68 s (bands at 27 k-points) to 2.5 min (bands at 320 k-points) on 16 vCPUs, summing to 12 min.", "BoltzTraP2, band interpolation and Boltzmann transport (24 atoms, 14 bands, 708 irreducible k-points): 13 s on 4 vCPUs (AMD EPYC).", "Together these used 3.2 vCPU-hours."]}}